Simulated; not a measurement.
{"formula": "GdRu2", "space_group": "P6_3/mmc", "property": "relaxed structure and ground state", "method": {"name": "AM05", "program": "VASP 6.6.1", "in_general": "The crystal is relaxed with density functional theory in VASP, a plane-wave PAW code, using AM05, a GGA functional, with spin. DFT starts from a learned potential's guess (PET-MAD or PET-OMat) where that lies near the starting structure, and from the starting structure too where the guess goes far. A few collinear magnetic orders are tried wherever a moment survives, and the relaxation keeps the starting symmetry unless such an order lowers it. All this is at 0 K, for perfectly ordered crystals, without zero-point energy, spin–orbit coupling, a Hubbard U or long-range dispersion forces. VASP gives the energies, forces and stresses, and our own optimiser moves the atoms and the cell, with the stress corrected for the finite cutoff."}, "structure": {"cell": {"a": 5.198, "c": 8.856}, "sites": [["Gd", "4f", "1/3", "2/3", 0.067], ["Ru", "2a", 0, 0, 0], ["Ru", "6h", 0.83, 0.66, 0.25]], "relaxed_in": "AM05", "starting_structure": "a calculated one from the Open Quantum Materials Database", "before_relaxation": {"space_group": "P6_3/mmc", "cell": {"a": 5.271, "c": 8.945}, "sites": [["Gd", "4f", "1/3", "2/3", 0.0667], ["Ru", "2a", 0, 0, 0], ["Ru", "6h", 0.8298, 0.6596, 0.25]]}}, "values": {"volume_Å3_per_atom": 17.27, "density_g_per_cm3": 11.52, "formation_energy_eV_per_atom": -0.205, "band_gap_eV": 0.0, "magnetic_order": "ferromagnetic", "net_spin_moment_μB_per_formula_unit": 6.84, "largest_atomic_spin_moment_μB": 6.96}, "notes_on_the_results": {"notes": ["Relaxed GdRu₂: space group P6_3/mmc, 12 atoms in the primitive cell, 17.27 Å³ per atom, 11.52 g/cm³", "Neighbours: Gd has 12 Ru (9 at 3.06 and 3 at 3.17 Å) and 4 Gd (3 at 3.23 and 1 at 3.24 Å). Ru1 has 6 Ru at 2.69 Å and 6 Gd at 3.06 Å [icosahedron]. Ru2 has 6 Ru (2 at 2.55, 2 at 2.65 and 2 at 2.69 Å) and 6 Gd (4 at 3.06 and 2 at 3.17 Å) [icosahedron].", "Formation energy: −0.205 eV per atom, from hcp Gd (space group P6_3/mmc, antiferromagnetic in AM05, unlike the real metal) and hcp Ru (space group P6_3/mmc).", "Magnetism: ferromagnetic, with a net moment of 6.84 μB per formula unit (μ₀M = 1.539 T). The moments within atomic spheres, whose radii are about 0.4 of each atom's shortest bond and so grow with it, are Gd 6.96, Ru1 −0.09, Ru2 −0.12 μB.", "This is the lowest state found from nine collinear starts. On the structure relaxed from parallel spins, rougher runs with fewer k-points give the states these energies in meV per Gd, by the share of Gd–Gd pairs that are opposed: parallel, 0; 3/4 at 3.23 Å and none at 5.20 Å, +5.2; 3/4 at 3.23 Å and 2/3 at 5.20 Å, +7.9; 1/4 at 3.23 Å and 2/3 at 5.20 Å, +8.1; all at 3.23 Å and none at 5.20 Å, +12.3. With each relaxed and with the full k-points, the best other state lies 6.5 meV per Gd higher. The list leaves out further states, from +8.1 up.", "Band gap (AM05): none, so it is a metal. The density of states at the Fermi level, averaged over about 0.1 eV, is 1.10 per eV per atom. Its spin polarisation is 8%, in favour of the majority spin."]}, "run_times": {"this_calculation": ["VASP, AM05 single point, 8 runs (12 atoms, spin-polarised): from 2.6 min (32 k-points, light settings) to 11 min (320 k-points) on 16 vCPUs, summing to 41 min.", "VASP, AM05 single point, 5 runs (spin-polarised, light settings): from 9.7 min (24 atoms, 72 k-points) to 79 min (48 atoms, 48 k-points) on 32 vCPUs, summing to 2.1 h.", "The learned potential PET-OMat, finite-difference Hessian to precondition DFT's relaxation, 3 runs (12 atoms): 11 to 17 s each on 4 vCPUs (AMD EPYC), summing to 45 s.", "VASP, AM05 relaxation, 3 runs (12 atoms, spin-polarised): from 13 min (320 k-points, 3 steps) to 16 min (144 k-points, 4 steps) on 16 vCPUs, summing to 45 min.", "VASP, AM05 single point with band energies (12 atoms, 320 k-points, bands at 64 k-points, spin-polarised): 9.7 min on 16 vCPUs (Intel Xeon).", "Together these used 92 vCPU-hours."]}}